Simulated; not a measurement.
{"formula": "LaRh3Sb2", "space_group": "C2/m", "property": "electric field gradients and quadrupole couplings", "method": {"name": "r²SCAN", "program": "dft", "known_error": "In our tests on 74 crystals, 83 quadrupole couplings of various elements lay typically 10% from the measured ones, and within 25% four times in five, though small ones can be far off."}, "notes": ["The gradients are for atoms at rest. Vzz is the tensor's principal value of largest size. A coupling is the size of eQVzz/h, for the isotope's tabulated quadrupole moment Q (Stone, IAEA, INDC(NDS)-0833, 2021). A site's number counts its element's sites in the structure's order.", "Spin–orbit coupling is left out, which can move the gradients at and beside Sb. In our tests it moved some heavy elements' by next to nothing, and Bi's in Bi₂Se₃ by over half."], "caution": "Some of these results are doubtful; see the notes after them.", "values": {"sites": {"La1": {"Vzz_1e21_V_per_m2": -13.1, "asymmetry": 0.56, "isotope": "139La", "quadrupole_coupling_size_MHz": 65.2, "highest_NQR_line_MHz": 13.5}, "La2": {"Vzz_1e21_V_per_m2": 2.7, "asymmetry": 0.05, "isotope": "139La", "quadrupole_coupling_size_MHz": 13.4, "highest_NQR_line_MHz": 2.88}, "Rh1": {"Vzz_1e21_V_per_m2": 3.52, "asymmetry": 0.23}, "Rh2": {"Vzz_1e21_V_per_m2": -3.98, "asymmetry": 0.02}, "Rh3": {"Vzz_1e21_V_per_m2": -2.43, "asymmetry": 0.06}, "Rh4": {"Vzz_1e21_V_per_m2": -3.02, "asymmetry": 0.03}, "Rh5": {"Vzz_1e21_V_per_m2": -3.82, "asymmetry": 0.25}, "Sb1": {"Vzz_1e21_V_per_m2": -4.62, "asymmetry": 0.86, "Vzz_axis": "towards a neighbouring Rh", "isotope": "121Sb", "quadrupole_coupling_size_MHz": 60.6, "highest_NQR_line_MHz": 16.4}, "Sb2": {"Vzz_1e21_V_per_m2": 4.35, "asymmetry": 0.65, "Vzz_axis": "along b", "isotope": "121Sb", "quadrupole_coupling_size_MHz": 57.1, "highest_NQR_line_MHz": 16.0}, "Sb3": {"Vzz_1e21_V_per_m2": -3.38, "asymmetry": 0.55, "Vzz_axis": "along b", "isotope": "121Sb", "quadrupole_coupling_size_MHz": 44.3, "highest_NQR_line_MHz": 12.6}}}, "structure": {"cell": {"a": 17.272, "b": 4.227, "c": 10.328, "beta": 106.42}, "sites": [["La", "2a", 0, 0, 0], ["La", "4i", 0.1621, 0, 0.7058], ["Rh", "2d", 0, 0.5, 0.5], ["Rh", "4i", 0.0467, 0, 0.334], ["Rh", "4i", 0.2164, 0, 0.3905], ["Rh", "4i", 0.3228, 0, 0.0422], ["Rh", "4i", 0.3792, 0, 0.7996], ["Sb", "4i", 0.1935, 0, 0.1245], ["Sb", "4i", 0.3597, 0, 0.5455], ["Sb", "4i", 0.4643, 0, 0.2256]], "relaxed_in": "r²SCAN", "starting_structure": "a calculated one from the Alexandria database"}, "ground_state": {"method": "r²SCAN", "program": "dft", "energy_above_hull_meV_per_atom": 0, "magnetic_order": "none"}, "notes_on_the_results": {"notes": ["By Löwdin's projections, Sb1's p orbital along the axis of Vzz holds 1.15 electrons, and the two across it 1.13 each on average; Sb2's p orbital along the axis of Vzz holds 1.13 electrons, and the two across it 1.11 each on average; Sb3's p orbital along the axis of Vzz holds 1.15 electrons, and the two across it 1.14 each on average. These counts move charge from anions to cations, so they compare only between sites with like neighbours, and to about 0.03 electron. In our tests an imbalance of under 0.2 electron followed the gradient poorly.", "At La1, La2, Rh1, Rh2, Rh3, Rh4 and Rh5, a coarser mesh of k-points may change the gradient by up to a quarter, or by 0.04 × 10²¹ V/m² where it is small.", "Where the asymmetry is near 1, Vzz's sign and axis say little."]}, "run_times": {"this_property": ["r²SCAN single point with electric field gradients, 2 runs (18 atoms): 35 s (288 k-points) and 52 s (540 k-points) on 16 vCPUs (AMD EPYC).", "r²SCAN single point (18 atoms, 288 k-points): 69 s on 16 vCPUs (Intel Xeon).", "Together these used 42 vCPU-minutes."]}}